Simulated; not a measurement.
{"formula": "Pr2Fe2O3S2", "space_group": "I4/mmm", "property": "altermagnetism and spin splitting", "method": {"name": "r²SCAN", "program": "our DFT code", "known_error": "Its classing of a given order agreed with a second analysis for all 137 antiferromagnets in our tests, so it is as sure as the calculated order and structure."}, "notes": ["In the calculated order, spins are opposed in half of the Fe–Fe pairs at 2.84 Å and in half at 4.01 Å. The real crystal's pattern can be another.", "The class leaves out the moments of the 4f electrons that are held in the core, and so holds only while those have no order of their own.", "The remaining notes are on the crystal's structure and ground state.", "Pr is calculated as trivalent, with its 4f electrons held in the core, so their moment and levels are left out. Its PAW file is pslibrary's, regenerated with an added f projector that was set by agreement with VASP.", "Pr's filled 4f level can really lie above the anions' bands, and narrow the gap greatly.", "r²SCAN can choose the wrong magnetic order, or give one to a crystal that really has none.", "r²SCAN puts the magnetic metals Cr, Fe and Co too low in energy beside many of their compounds, so this crystal's energy above the hull may be too high."], "caution": "The crystal's structure or ground state is in some doubt; see the notes after the results.", "structure": {"cell": {"a": 4.009, "c": 17.925}, "sites": [["Pr", "4e", 0, 0, 0.1815], ["Fe", "4c", 0, 0.5, 0], ["O", "2a", 0, 0, 0], ["O", "4d", 0, 0.5, 0.25], ["S", "4e", 0, 0, 0.4069]], "relaxed_in": "r²SCAN", "starting_structure": "a calculated one from the Materials Project"}, "values": {"is_altermagnet_without_4f_moments": false, "largest_spin_moment_within_a_sphere_without_4f_moments_μB": 3.2, "best_other_order_less_best_altermagnet_meV_per_magnetic_atom": -46}, "ground_state": {"method": "r²SCAN", "program": "our DFT code", "energy_above_hull_meV_per_atom": 55, "magnetic_order_without_4f_moments": "antiferromagnetic"}, "notes_on_the_results": {"notes": ["It isn't an altermagnet, since a translation takes one spin's atoms to the other's, which makes the two spins' bands the same at every k-point. Of the orders that were searched, the best altermagnet lies 46 meV per Fe higher. That compares the best order of each sort on the structure and k-points of the search's rougher runs, and so leaves out what each gains by relaxing.", "The remaining notes are on the crystal's structure and ground state.", "Without a U, the gap in r²SCAN of a compound with moments on an open d shell can be several times too narrow."]}}